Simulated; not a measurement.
{"material": "C2/m NbTe₂(20-1) on P4₁32 Ta₃Al₂C(110)", "family": "joints between two conductors", "design": {"substrate": "Ta3Al2C", "film": "NbTe2", "fit": 1}, "method": "One abrupt interface between two stoichiometric slabs in vacuum, at 0 K, with the film strained to the substrate. Indices are on the axes of each space group's standard setting. Each crystal was relaxed beforehand in r²SCAN+rVV10 in VASP. The learned potential PET-MAD ranked its faces and endings, and with D3 chose the arrangement, and but for magnetic metals and some other magnets set the film's thinning and inner displacements and each slab's far face, which DFT holds as they are. r²SCAN+rVV10 in our DFT code (PAW, 480 eV, dipole correction) relaxed up to 6 Å on each side of the interface, and the same atoms of each slab alone, for up to three pairs of endings. The values are those of the pair with the highest work of separation less the cost of its two cuts, which is the potential's less what the bare slabs gain in DFT.", "check_against_measurements": {"summary": "The works were compared with published values for 30 pairs. The 6 pairs of solid elements, whose values rest on estimated surface energies, were 0.27 J/m² off (root mean square), but the 24 of a metal on a carbide, nitride or boride, mostly measured as liquid drops and then raised by 28% (the median by which the solid metals' calculated surface energies exceed their liquids' measured surface tensions), were 1.3 J/m² too high on average, and their differences hardly beat predicting none (1.15 against 1.26 J/m²). The work functions of 41 faces, nearly all of elements, were 0.31 eV off, and 0.11 eV too low on average. Works between other compounds, and the distance, are unchecked. About a fifth of the library was added after this comparison: most of its magnets, ordered alloys and semimetals, every crystal of over 24 atoms, and those with Pr, Nd or a noble gas.", "properties": {"work of separation": {"bar": "missed, with an error in a change of 1.18 J/m², against a bar of 0.45 and 1.44 for predicting no change", "least_change_taken_as_resolved": "1.45 J/m²"}, "contact potential": {"bar": "missed, with an error in a change of 0.41 eV, against a bar of 0.30 and 0.82 for predicting no change", "least_change_taken_as_resolved": "0.45 eV"}}}, "warnings": ["Nothing tests how far the two crystals would react in time, or whether this interface could be grown. Other faces, endings or oxygen contents can give very different values."], "substrate": {"formula": "Ta3Al2C", "space_group": "P4_132", "lattice_lengths_A": [7.043, 7.043, 7.043], "face": "(110)", "cells_in_the_ending": 1, "outer_planes_before_relaxing": "Ta₂Al₂, Al₂C at 0.8 Å, Ta₂ at 1.2 Å, Ta at 1.6 Å", "on_the_relaxed_bare_face": "each element's outermost atom lies at a depth of 0.0 Å for Al, 0.1 Å for Ta and 1.0 Å for C", "bare_work_function_eV": 4.29}, "film": {"formula": "NbTe2", "space_group": "C2/m", "lattice_lengths_A": [14.805, 3.678, 9.427], "face": "(20-1)", "cells_in_the_ending": 1, "outer_planes_before_relaxing": "Te₂, Te at 0.6 Å, Nb₃ at 2.0 Å", "on_the_relaxed_bare_face": "each element's outermost atom lies at a depth of 0.0 Å for Te and 2.0 Å for Nb", "note": "The lattice lengths are the unstrained crystal's, and the bare levels the strained film's.", "bare_work_function_eV": 4.92}, "fit": "4 cells of NbTe₂(20-1) on 2 of Ta₃Al₂C(110), with [010] along [001], in 140.3 Å² and 216 atoms; the film is strained by +2.3% and −4.3% in the plane and +1.5% along its normal", "values": {"work_of_separation_J_per_m2": 1.17, "shortest_distance_across_A": 2.59, "contact_potential_eV": 0.63}, "standard_errors": {}, "definitions": {"work_of_separation_J_per_m2": "The energy to part the interface into two relaxed slabs, with the film still strained.", "shortest_distance_across_A": "The shortest distance between an atom of the substrate and one of the film.", "contact_potential_eV": "The film's work function less the substrate's, on the bare faces that join."}, "search": ["the learned potential PET-MAD, with D3's dispersion, relaxed 30 placings of 3 pairs of endings, and has a work of separation of 1.39 J/m² for this one", "Ta₃Al₂C ends, before relaxing and in one cell of its face, in Ta₂Al₂, Al₂C at 0.8 Å, Ta₂ at 1.2 Å, Ta at 1.6 Å", "NbTe₂ ends, before relaxing and in one cell of its face, in Te₂, Te at 0.6 Å, Nb₃ at 2.0 Å"], "other_endings": ["in the same DFT with Ta₃Al₂C ending in Ta₂Al₂, Ta₂Al₂ at 1.0 Å, Al₂C at 1.8 Å, Ta₂ at 2.2 Å, which ranks 0.04 J/m² behind: contact potential +0.79 eV and work of separation 1.34 J/m², with a bare work function of 4.13 eV for Ta₃Al₂C and Te–Al nearest across (its joined cell's furthest atom, of Nb, moved 0.96 Å; less sure, for a slab that may have changed form)", "in the same DFT with Ta₃Al₂C ending in Al₂C, Ta₂ at 0.4 Å, Ta at 0.8 Å, Ta₂C₂ at 1.2 Å, which ranks 0.29 J/m² behind: contact potential +0.63 eV and work of separation 1.07 J/m², with a bare work function of 4.29 eV for Ta₃Al₂C and Te–Al nearest across (its joined cell's furthest atom, of Te, moved 0.38 Å)"], "bonding": "shortest distance across 2.59 Å (Te–Al, the film's atom first); contacts within 1.17 times their covalent radii and 0.7 Å of both atoms' shortest: Te–Al 3.6 per nm² at 2.59–3.01 Å, Te–Ta 8.6 per nm² at 2.79–3.40 Å", "structure": {"cell_A": [[7.043, 0.0, 0.0], [0.0, 19.921, 0.0], [0.0, 0.0, 40.32]], "symbols": "Ta Ta Al Al Al Al C Ta Ta Ta Ta Ta C C Ta Ta Ta Al Al C Al Al Ta Ta Ta Ta Al Al Al Al C Ta Ta Ta Ta Ta C C Ta Ta Ta Al Al C Al Al Ta Ta Ta Ta Al Al Al Al C Ta Ta Ta Ta Ta C C Ta Ta Ta Al Al C Al Al Ta Ta Ta Ta Al Al Al Al C Ta Ta Ta Ta Ta C C Ta Ta Ta Al Al C Al Al Ta Ta Ta Ta Al Al Al Al C Ta Ta Ta Ta Ta C C Ta Ta Ta Al Al C Al Al Ta Ta Ta Ta Al Al Al Al C Ta Ta Ta Ta Ta C C Ta Ta Ta Al Al C Al Al Ta Ta Te Te Te Nb Nb Nb Te Te Te Te Te Te Nb Nb Nb Te Te Te Te Te Te Nb Nb Nb Te Te Te Te Te Te Nb Nb Nb Te Te Te Te Te Te Nb Nb Nb Te Te Te Te Te Te Nb Nb Nb Te Te Te Te Te Te Nb Nb Nb Te Te Te Te Te Te Nb Nb Nb Te Te Te", "substrate_atoms": 144, "positions_from_the_learned_potential_A": [[3.73, 5.29, 6.88], [1.55, 7.14, 6.88], [3.1, 2.57, 6.86], [2.18, 19.84, 6.86], [1.16, 4.34, 7.38], [4.12, 8.1, 7.38], [6.16, 1.24, 7.9], [5.58, 3.31, 8.08], [6.74, 9.13, 8.08], [6.16, 6.22, 8.35], [1.0, 1.72, 8.68], [4.27, 0.77, 8.68], [4.36, 5.0, 8.81], [0.92, 7.44, 8.82], [2.64, 6.22, 9.33], [2.05, 9.13, 9.7], [3.23, 3.32, 9.71], [4.75, 8.18, 9.99], [0.53, 4.27, 10.0], [2.64, 1.24, 10.06], [6.54, 19.9, 10.77], [5.79, 2.5, 10.77], [0.31, 7.08, 10.88], [4.98, 5.36, 10.88], [3.85, 0.4, 11.68], [1.43, 2.09, 11.68], [3.03, 7.47, 11.83], [2.25, 4.98, 11.83], [1.27, 9.26, 12.53], [4.02, 3.19, 12.53], [6.16, 6.23, 12.53], [5.6, 8.32, 12.93], [6.72, 4.13, 12.93], [6.16, 1.25, 13.33], [0.88, 6.68, 13.78], [4.4, 5.77, 13.78], [4.4, 0.0, 13.78], [0.88, 2.49, 13.78], [2.64, 1.25, 14.23], [2.08, 4.13, 14.62], [3.2, 8.32, 14.62], [4.79, 3.19, 15.02], [0.49, 9.26, 15.02], [2.64, 6.23, 15.02], [6.55, 4.98, 15.71], [5.77, 7.47, 15.7], [0.33, 2.09, 15.87], [4.96, 0.39, 15.86], [3.81, 5.36, 16.69], [1.46, 7.09, 16.68], [3.02, 2.5, 16.78], [2.26, 19.91, 16.78], [1.26, 4.28, 17.52], [4.01, 8.17, 17.5], [6.17, 1.25, 17.46], [5.59, 3.37, 17.9], [6.72, 9.09, 17.88], [6.15, 6.23, 18.26], [0.81, 1.72, 18.78], [4.51, 0.77, 18.8], [4.4, 5.02, 18.77], [0.86, 7.43, 18.76], [2.63, 6.23, 19.28], [2.08, 9.14, 19.44], [3.21, 3.3, 19.51], [4.74, 8.1, 19.99], [0.54, 4.38, 20.02], [2.67, 1.26, 19.64], [6.55, 9.93, 20.51], [5.85, 2.52, 20.52], [0.2, 7.16, 20.77], [4.98, 5.34, 20.81], [3.73, 15.26, 6.88], [1.55, 17.1, 6.88], [3.1, 12.53, 6.86], [2.18, 9.88, 6.86], [1.16, 14.3, 7.38], [4.12, 18.06, 7.38], [6.16, 11.2, 7.9], [5.58, 13.27, 8.08], [6.74, 19.09, 8.08], [6.16, 16.18, 8.35], [1.0, 11.68, 8.68], [4.27, 10.73, 8.68], [4.36, 14.96, 8.81], [0.92, 17.4, 8.82], [2.64, 16.18, 9.33], [2.05, 19.09, 9.7], [3.23, 13.28, 9.71], [4.75, 18.14, 9.99], [0.53, 14.23, 10.0], [2.64, 11.2, 10.06], [6.54, 9.94, 10.77], [5.79, 12.46, 10.77], [0.31, 17.04, 10.88], [4.98, 15.32, 10.88], [3.85, 10.36, 11.68], [1.43, 12.05, 11.68], [3.03, 17.43, 11.83], [2.25, 14.94, 11.83], [1.27, 19.22, 12.53], [4.02, 13.15, 12.53], [6.16, 16.19, 12.53], [5.6, 18.28, 12.93], [6.72, 14.09, 12.93], [6.16, 11.21, 13.33], [0.88, 16.64, 13.78], [4.4, 15.73, 13.78], [4.4, 9.96, 13.78], [0.88, 12.45, 13.78], [2.64, 11.21, 14.23], [2.08, 14.09, 14.62], [3.2, 18.28, 14.62], [4.79, 13.15, 15.02], [0.49, 19.22, 15.02], [2.64, 16.19, 15.02], [6.55, 14.94, 15.7], [5.78, 17.43, 15.7], [0.33, 12.06, 15.87], [4.95, 10.36, 15.86], [3.83, 15.33, 16.68], [1.46, 17.04, 16.67], [3.02, 12.47, 16.79], [2.26, 9.95, 16.77], [1.25, 14.24, 17.52], [4.03, 18.13, 17.51], [6.16, 11.2, 17.46], [5.58, 13.33, 17.87], [6.75, 19.05, 17.86], [6.16, 16.19, 18.25], [0.77, 11.68, 18.8], [4.48, 10.75, 18.79], [4.4, 14.95, 18.79], [0.89, 17.42, 18.76], [2.65, 16.19, 19.21], [2.1, 19.12, 19.59], [3.18, 13.26, 19.61], [4.72, 18.04, 20.02], [0.58, 14.34, 20.03], [2.61, 11.17, 19.65], [6.59, 19.89, 20.48], [5.74, 12.48, 20.49], [0.19, 17.11, 20.74], [5.13, 15.29, 20.78], [2.51, 10.35, 33.46], [4.26, 7.2, 33.43], [2.5, 3.77, 32.96], [4.27, 11.1, 31.52], [2.5, 8.26, 31.48], [4.27, 5.42, 31.44], [4.26, 2.79, 30.03], [4.26, 9.29, 29.54], [2.51, 6.16, 29.5], [2.54, 3.83, 26.59], [2.53, 10.63, 26.66], [4.24, 7.19, 26.15], [4.04, 4.73, 24.49], [5.82, 1.86, 24.62], [2.68, 8.87, 24.63], [2.58, 6.36, 22.45], [4.12, 2.89, 22.47], [4.31, 9.81, 22.72], [0.75, 0.39, 33.46], [2.5, 17.16, 33.43], [0.74, 13.73, 32.96], [2.51, 1.14, 31.52], [0.74, 18.22, 31.48], [2.51, 15.38, 31.44], [2.5, 12.75, 30.03], [2.5, 19.25, 29.54], [0.74, 16.12, 29.5], [0.77, 13.83, 26.71], [0.68, 0.87, 26.52], [2.51, 17.17, 26.3], [2.57, 14.57, 24.79], [4.13, 11.82, 24.71], [0.94, 18.82, 24.72], [0.77, 16.23, 23.37], [2.6, 12.98, 22.58], [2.44, 19.51, 22.54], [6.03, 10.35, 33.46], [0.74, 7.2, 33.43], [6.03, 3.77, 32.96], [0.75, 11.1, 31.52], [6.02, 8.26, 31.48], [0.74, 5.42, 31.44], [0.74, 2.79, 30.03], [0.74, 9.29, 29.54], [6.03, 6.16, 29.5], [6.03, 4.02, 26.32], [6.08, 10.77, 26.59], [0.81, 7.27, 26.04], [1.07, 4.76, 24.55], [2.55, 1.77, 24.57], [5.9, 8.91, 24.72], [6.1, 6.33, 23.28], [0.68, 2.82, 22.75], [0.76, 9.66, 22.85], [4.27, 0.39, 33.46], [6.02, 17.16, 33.43], [4.27, 13.73, 32.96], [6.03, 1.14, 31.52], [4.26, 18.22, 31.48], [6.03, 15.38, 31.44], [6.02, 12.75, 30.03], [6.02, 19.25, 29.54], [4.27, 16.12, 29.5], [4.26, 13.79, 26.8], [4.22, 0.79, 26.61], [5.99, 17.33, 26.18], [5.95, 14.71, 24.9], [0.99, 11.85, 24.68], [4.02, 18.86, 24.66], [4.22, 16.28, 23.29], [6.08, 12.87, 23.02], [6.0, 19.48, 22.97]], "relaxed_positions_A": [[3.73, 5.29, 6.88], [1.55, 7.14, 6.88], [3.1, 2.57, 6.86], [2.18, 19.84, 6.86], [1.16, 4.34, 7.38], [4.12, 8.1, 7.38], [6.16, 1.24, 7.9], [5.58, 3.31, 8.08], [6.74, 9.13, 8.08], [6.16, 6.22, 8.35], [1.0, 1.72, 8.68], [4.27, 0.77, 8.68], [4.36, 5.0, 8.81], [0.92, 7.44, 8.82], [2.64, 6.22, 9.33], [2.05, 9.13, 9.7], [3.23, 3.32, 9.71], [4.75, 8.18, 9.99], [0.53, 4.27, 10.0], [2.64, 1.24, 10.06], [6.54, 19.9, 10.77], [5.79, 2.5, 10.77], [0.31, 7.08, 10.88], [4.98, 5.36, 10.88], [3.85, 0.4, 11.68], [1.43, 2.09, 11.68], [3.03, 7.47, 11.83], [2.25, 4.98, 11.83], [1.27, 9.26, 12.53], [4.02, 3.19, 12.53], [6.16, 6.23, 12.53], [5.6, 8.32, 12.93], [6.72, 4.13, 12.93], [6.16, 1.25, 13.33], [0.88, 6.68, 13.78], [4.4, 5.77, 13.78], [4.4, 0.0, 13.78], [0.88, 2.49, 13.78], [2.64, 1.25, 14.23], [2.08, 4.13, 14.62], [3.2, 8.32, 14.62], [4.79, 3.19, 15.02], [0.49, 9.26, 15.02], [2.64, 6.23, 15.02], [6.55, 4.98, 15.72], [5.78, 7.47, 15.71], [0.32, 2.08, 15.88], [4.95, 0.4, 15.88], [3.81, 5.36, 16.7], [1.47, 7.08, 16.7], [3.02, 2.5, 16.8], [2.26, 19.92, 16.82], [1.25, 4.28, 17.54], [4.02, 8.17, 17.52], [6.16, 1.25, 17.51], [5.57, 3.35, 17.91], [6.74, 9.11, 17.89], [6.15, 6.22, 18.26], [0.85, 1.72, 18.8], [4.45, 0.76, 18.81], [4.4, 5.01, 18.79], [0.86, 7.44, 18.76], [2.62, 6.22, 19.32], [2.06, 9.13, 19.47], [3.2, 3.3, 19.55], [4.7, 8.11, 20.04], [0.55, 4.37, 20.07], [2.65, 1.26, 19.77], [6.53, 9.91, 20.51], [5.86, 2.53, 20.56], [0.2, 7.12, 20.78], [4.96, 5.37, 20.82], [3.73, 15.26, 6.88], [1.55, 17.1, 6.88], [3.1, 12.53, 6.86], [2.18, 9.88, 6.86], [1.16, 14.3, 7.38], [4.12, 18.06, 7.38], [6.16, 11.2, 7.9], [5.58, 13.27, 8.08], [6.74, 19.09, 8.08], [6.16, 16.18, 8.35], [1.0, 11.68, 8.68], [4.27, 10.73, 8.68], [4.36, 14.96, 8.81], [0.92, 17.4, 8.82], [2.64, 16.18, 9.33], [2.05, 19.09, 9.7], [3.23, 13.28, 9.71], [4.75, 18.14, 9.99], [0.53, 14.23, 10.0], [2.64, 11.2, 10.06], [6.54, 9.94, 10.77], [5.79, 12.46, 10.77], [0.31, 17.04, 10.88], [4.98, 15.32, 10.88], [3.85, 10.36, 11.68], [1.43, 12.05, 11.68], [3.03, 17.43, 11.83], [2.25, 14.94, 11.83], [1.27, 19.22, 12.53], [4.02, 13.15, 12.53], [6.16, 16.19, 12.53], [5.6, 18.28, 12.93], [6.72, 14.09, 12.93], [6.16, 11.21, 13.33], [0.88, 16.64, 13.78], [4.4, 15.73, 13.78], [4.4, 9.96, 13.78], [0.88, 12.45, 13.78], [2.64, 11.21, 14.23], [2.08, 14.09, 14.62], [3.2, 18.28, 14.62], [4.79, 13.15, 15.02], [0.49, 19.22, 15.02], [2.64, 16.19, 15.02], [6.55, 14.94, 15.71], [5.78, 17.43, 15.71], [0.32, 12.05, 15.88], [4.96, 10.37, 15.88], [3.82, 15.32, 16.69], [1.46, 17.05, 16.67], [3.03, 12.46, 16.82], [2.26, 9.96, 16.79], [1.25, 14.24, 17.54], [4.03, 18.13, 17.53], [6.16, 11.21, 17.5], [5.57, 13.31, 17.89], [6.75, 19.06, 17.87], [6.15, 16.19, 18.25], [0.82, 11.69, 18.8], [4.44, 10.75, 18.79], [4.41, 14.93, 18.8], [0.89, 17.43, 18.74], [2.65, 16.19, 19.23], [2.08, 19.11, 19.65], [3.2, 13.27, 19.66], [4.69, 18.04, 20.05], [0.6, 14.34, 20.07], [2.62, 11.18, 19.76], [6.56, 19.87, 20.5], [5.77, 12.5, 20.55], [0.22, 17.08, 20.73], [5.09, 15.32, 20.83], [2.47, 10.43, 33.54], [4.23, 7.27, 33.52], [2.47, 3.84, 33.04], [4.23, 11.18, 31.6], [2.46, 8.33, 31.56], [4.23, 5.49, 31.52], [4.23, 2.86, 30.11], [4.23, 9.37, 29.62], [2.47, 6.24, 29.58], [2.57, 3.82, 26.7], [2.5, 10.62, 26.85], [4.27, 7.22, 26.21], [4.08, 4.72, 24.6], [5.58, 1.89, 24.73], [2.55, 8.89, 24.8], [2.55, 6.41, 22.49], [4.02, 2.95, 22.47], [4.3, 9.75, 22.9], [0.71, 0.47, 33.54], [2.46, 17.23, 33.52], [0.71, 13.8, 33.04], [2.47, 1.22, 31.6], [0.7, 18.3, 31.56], [2.47, 15.45, 31.52], [2.46, 12.82, 30.11], [2.46, 19.33, 29.62], [0.71, 16.2, 29.58], [0.69, 13.83, 26.8], [0.62, 0.9, 26.55], [2.41, 17.18, 26.33], [2.47, 14.61, 24.85], [3.95, 11.84, 24.81], [0.77, 18.84, 24.79], [0.65, 16.23, 23.35], [2.56, 13.0, 22.65], [2.37, 19.52, 22.65], [5.99, 10.43, 33.54], [0.7, 7.27, 33.52], [5.99, 3.84, 33.04], [0.71, 11.18, 31.6], [5.98, 8.33, 31.56], [0.71, 5.49, 31.52], [0.7, 2.86, 30.11], [0.7, 9.37, 29.62], [5.99, 6.24, 29.58], [6.05, 4.04, 26.43], [6.03, 10.82, 26.63], [0.8, 7.26, 26.24], [1.17, 4.82, 24.65], [2.64, 1.71, 24.66], [6.05, 8.92, 24.82], [6.14, 6.33, 23.32], [0.61, 2.84, 22.95], [0.8, 9.72, 22.87], [4.23, 0.47, 33.54], [5.99, 17.23, 33.52], [4.23, 13.8, 33.04], [5.99, 1.22, 31.6], [4.22, 18.3, 31.56], [5.99, 15.45, 31.52], [5.99, 12.82, 30.11], [5.99, 19.33, 29.62], [4.23, 16.2, 29.58], [4.17, 13.81, 26.86], [4.18, 0.72, 26.78], [5.92, 17.31, 26.3], [5.88, 14.71, 24.96], [1.07, 11.8, 24.79], [4.03, 18.84, 24.76], [4.15, 16.28, 23.33], [6.02, 12.8, 23.13], [5.92, 19.6, 23.0]], "largest_force_eV_per_A": 0.07}, "run_times": ["structure search with the learned potential PET-MAD and D3 (216 atoms): 585 s on 16 vCPUs (AMD EPYC).", "r²SCAN+rVV10 relaxation of a slab in our DFT code, 7 runs (72 to 216 atoms): 136 to 2,944 s each on 16 vCPUs (AMD EPYC, Intel Xeon).", "r²SCAN+rVV10 single point of a slab in our DFT code, 3 runs (216 atoms): 318 to 536 s each on 60 vCPUs (Intel Xeon).", "r²SCAN+rVV10 single point of a slab in our DFT code, 4 runs (72 to 144 atoms): 102 to 568 s each on 16 vCPUs (AMD EPYC, Intel Xeon)."]}